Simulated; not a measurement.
{"formula": "C6H18ClN3O7S", "space_group": "P31c", "property": "relaxed structure and formation energy", "method": {"name": "r²SCAN+rVV10", "program": "dft", "known_error": "On molecular and organic crystals with hydrogen in our tests, none with a Hubbard U, it put 14 formation energies 0.1 eV per atom below their measured enthalpies, and made volumes 5% too small, on average. Its competing phases and elements may have used any of our builds. Put on one zero, their energies agreed within 0.13 meV per atom in nine of ten, but about one magnetic run in fifty ended in another state."}, "notes": ["The hull is built from a list of measured and predicted phases of these elements, in the same method. Most of those were relaxed by a learned potential and then loosely by DFT, which in a few left the potential's cell as it was.", "The formation energy leaves out zero-point energy, which matters with so much hydrogen, and in our tests those of compounds rich in N–H bonds lay 0.06 to 0.19 eV per atom below their measured enthalpies.", "The cohesive energy is relative to free atoms, and not to free molecules.", "An organic compound can lie far above the hull and still keep, since its bonds change only over high barriers.", "The groups are judged by their atoms' distances, and leave out bonds to metals.", "A label such as C1 counts that element's sites, in the structure's order.", "The formation energy is relative to graphite, H₂ molecules, O₂ molecules, N₂ molecules, orthorhombic S₈ and Cl₂ molecules.", "Our list of phases has no other structure of this formula, so none was compared.", "In a crystal of molecules, the gap in r²SCAN+rVV10 was typically 35 to 45% narrower than by G₀W₀ in our tests."], "values": {"formation_energy_eV_per_atom": -0.649, "energy_above_hull_meV_per_atom": 119, "cohesive_energy_eV_per_atom": 4.18, "band_gap_eV": 5.62, "gap_is_direct": false, "least_direct_gap_eV": 5.66, "density_g_per_cm3": 1.84, "volume_Å3_per_atom": 7.82, "magnetic_order": "none", "covalent_groups_of_non_metals_per_formula_unit": {"C6H18N3O3": 1, "SO4": 1}, "dimensions_of_bonding": 0, "is_polar": true, "nearest_neighbours_Å": {"H–O": 0.98, "H–N": 1.03, "C–H": 1.09, "O–S": 1.48, "H–Cl": 2.11}, "neighbours": {"C1": "1 H at 1.10 Å, 1 O at 1.41 Å and 2 C at 1.53 Å", "C2": "1 H at 1.09 Å, 1 N at 1.48 Å and 2 C at 1.53 Å", "H1 and H2": "1 C at 1.09 to 1.10 Å", "H3 and H6": "1 N at 1.03 to 1.04 Å, facing 1 O at 1.77 to 1.91 Å (N–H···O 137 to 174°)", "H4": "1 O at 0.98 Å, facing 1 O at 1.76 Å (O–H···O 170°)", "H5": "1 N at 1.05 Å, facing 1 Cl at 2.11 Å (N–H···Cl 171°)", "O1 and O3": "1 S at 1.48 to 1.51 Å", "O2": "1 H at 0.98 Å and 1 C at 1.41 Å", "N": "3 H (1 at 1.03, 1 at 1.04 and 1 at 1.05 Å) and 1 C at 1.48 Å", "S": "4 O (3 at 1.48 and 1 at 1.51 Å)", "Cl": "3 H at 2.11 Å"}, "lowest_mixture_of_other_formulas": [{"formula": "(NH4)2SO4", "space_group": "Pna2_1", "share_of_atoms": 0.417, "formation_energy_eV_per_atom": -0.92, "structure_is_from": "the Materials Project"}, {"formula": "H2O", "space_group": "R-3", "share_of_atoms": 0.25, "formation_energy_eV_per_atom": -1.067, "structure_is_from": "the Materials Project"}, {"formula": "NH4Cl", "space_group": "P-43m", "share_of_atoms": 0.167, "formation_energy_eV_per_atom": -0.706, "structure_is_from": "the Materials Project"}, {"formula": "C", "share_of_atoms": 0.167}], "energy_above_that_mixture_meV_per_atom": 119}, "measured": ["Measured at 300 K: a = 8.399 Å and c = 9.621 Å (Velcheva et al., Zeitschrift für Kristallographie - New Crystal Structures, 2021; COD 8104596). The relaxed volume is 4.2% smaller. In the measured cell, the relaxed fractional coordinates put every atom but H within 0.08 Å of its measured place, and every H within 0.30 Å. A measured place of H is often rough, above all where it was found with X-rays, which hardly see H and put it too near the atom that it is bonded to.", "Measured: volume 8.16 Å³/atom (300 K, diffraction)."], "structure": {"cell": {"a": 8.295, "c": 9.454}, "sites": [["C", "6c", 0.0001, 0.1795, 0], ["C", "6c", 0.0006, 0.8278, 0.0482], ["H", "6c", 0.0013, 0.2963, 0.556], ["H", "6c", 0, 0.8257, 0.1639], ["H", "6c", 0.0323, 0.6665, 0.3921], ["H", "6c", 0.0362, 0.3328, 0.3295], ["H", "6c", 0.1049, 0.6474, 0.5525], ["H", "6c", 0.125, 0.6641, 0.0145], ["O", "2b", "1/3", "2/3", 0.0604], ["O", "6c", 0.0049, 0.2075, 0.8522], ["O", "6c", 0.1378, 0.5631, 0.2678], ["N", "6c", -0.0019, 0.6578, -0.002], ["S", "2b", "1/3", "2/3", 0.2199], ["Cl", "2b", "1/3", "2/3", 0.6653]], "relaxed_in": "r²SCAN+rVV10", "before_relaxation": {"source": "a measured one from the Crystallography Open Database", "space_group": "P31c", "cell": {"a": 8.399, "c": 9.621}, "sites": [["C", "6c", 0.001, 0.1798, 0], ["C", "6c", 0.0036, 0.8302, 0.0491], ["H", "6c", 0.0003, 0.2838, 0.5456], ["H", "6c", 0.0044, 0.8299, 0.1509], ["H", "6c", 0.0197, 0.6677, 0.4095], ["H", "6c", 0.0547, 0.3109, 0.3369], ["H", "6c", 0.0879, 0.6516, 0.5445], ["H", "6c", 0.1088, 0.6694, 0.0189], ["O", "2b", "1/3", "2/3", 0.0686], ["O", "6c", 0.0034, 0.2046, 0.8561], ["O", "6c", 0.1402, 0.5649, 0.2743], ["N", "6c", 0.0009, 0.6608, 0.0006], ["S", "2b", "1/3", "2/3", 0.227], ["Cl", "2b", "1/3", "2/3", 0.6765]]}}, "notes_on_the_results": {"notes": ["DFT reaches this structure both by itself and after a learned potential has taken the relaxation's first steps. No distortion of lower symmetry was looked for, except any that an order of spins or orbitals brings, so the crystal may be unstable against one.", "The strongest bonds, judged by their lengths, form separate C₆H₁₈O₃N₃ and SO₄ groups and single Cl atoms, and the shortest contact between those is H–O at 1.76 Å. Between atoms other than H it is O–O at 2.73 Å.", "No moments survive from a start with parallel spins.", "The band gap is indirect, from M to Γ. The least direct gap lies at Γ."]}, "run_times": {"relaxation_and_ground_state": ["The learned potential PET-MAD, first guess at the structure, which DFT may not use (72 atoms): 34 s on 4 vCPUs (AMD EPYC).", "r²SCAN+rVV10 single point, 2 runs (72 atoms, 3×3×3 k-mesh, spin-polarised): 15 to 18 s each on 16 vCPUs (AMD EPYC).", "r²SCAN+rVV10 relaxation, 4 runs (72 atoms): from 15 s (12 k-points, 6 steps) to 38 s (3×3×3 k-mesh, 10 steps) on 16 vCPUs, summing to 98 s.", "r²SCAN+rVV10 single point with band energies, 2 runs (72 atoms, 3×3×3 k-mesh): 26 s (bands at 38 k-points) and 28 s (bands at 33 k-points) on 16 vCPUs (AMD EPYC).", "Together these used 52 vCPU-minutes."]}}